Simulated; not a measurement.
{"material": "amorphous SiO₂/largely crystalline HfO₂ with an oxide layer of Po, at 10.9×10¹⁴ cations/cm²", "family": "thinner and thicker dipole layers between amorphous silica and largely crystalline hafnia", "design": {"dopant": "Po", "codopant": null, "share": 50, "cations": 12}, "added_cations_1e14_per_cm2": {"Po": 10.88}, "method": "Learned potentials made this structure. NEP89 quenched the two films, and PET-MAD relaxed them, and then, with every mass set to 25 u, melted the middle of the stack at 5000 K, held it at 3200 K for 4.5 ps, cooled it to 1400 K in 9 ps and then to 100 K, and relaxed it. r²SCAN at 500 eV (PAW, Γ point, dipole correction) then relaxed it for up to 12 steps, towards 0.12 eV/Å. Atoms tagged 0 stayed where the potentials put them, and those tagged 2 moved as one body. The undoped stacks' and crystalline oxides' values were calculated beforehand in the DFT code, with the same PAW files. A threshold shift is the vacuum step of a blank, which is the same stack with a layer of HfO₂, less this stack's. The blank's layer has as many cations as this one. What HSE06 adds to the blank is taken from a blank with eight. No cell was tested for whether bonds still join the silica to the hafnia.", "check_against_measurements": "At this dose the method failed its check. With La, Al and Y, mean shifts from the blank were 0.37 V off, where predicting no shift gives 0.29, though the three came out in the measured order. From the stack with no layer, which wasn't the check's zero, they were 0.20 V off. The measured values were interpolated or scaled from other doses, and the other elements and quantities are unchecked at this one. No measured shift was compared for Po.", "limits": "There is no silicon channel, gate metal or fixed charge, and the layer was put at the interface by hand. The potentials have no explicit long-range electrostatics. PET-MAD's energies favour large dipoles more than r²SCAN's do, so it probably exaggerates differences between layers. The slab's free faces can set its gap. The melt's height is fixed by an assumed volume for each oxide, which the added thickness mostly repeats.", "note": "This is one small glass. Its step scatters from glass to glass by 0.6 to 1.2 V, depending on the layer, so only the mean of many is a prediction. A state's shares are as the DFT code divides it among the atoms, and another division would give other shares.", "zero_of_the_shifts": "The blank only adds HfO₂ to HfO₂, which should shift nothing, yet its vacuum step lies 0.41 ± 0.05 V from that of the stack with no layer, for an unknown cause. So the zero of these shifts is unsure by about that much, and those from the blank were mostly more negative than the measured ones.", "threshold_shift_of_all_cells_V": {"mean": -0.994, "standard_error": 0.062, "cells": 125, "mean_from_the_stack_with_no_layer": -0.578}, "r2SCAN": {"vacuum_step_hafnia_less_silica_eV": -0.428, "slab_gap_eV": 2.365, "highest_filled_state_shares": {"O": 0.95, "Si": 0.0, "Hf": 0.05, "Po": 0.0}, "lowest_empty_state_shares": {"O": 0.49, "Si": 0.01, "Hf": 0.02, "Po": 0.48}, "threshold_shift_V": -1.32, "largest_force_left_eV_per_angstrom": 0.653, "dopants": {"Po": {"effective_coordination_number": 4.19, "oxygen_bond_angstrom": 2.124, "share_of_its_oxygens_on_Si": 0.23, "share_of_its_oxygens_on_Hf": 0.56}}, "Si_O_Si_bridges": 43, "oxygens_on_one_Si": 10, "O_O_bonds": 0}, "structure_from_the_learned_potentials": {"cell_angstrom": [10.5, 10.5, 31.0], "elements": "O Si O O O Si Si Si Si O O Si O O O O Si O O O O O O Si O Si O O O O O Si O O O O Si O O Si O O Si O Si Si O O O Si Si Si Si O Si Si O Si O O O Si Si O O O O O O O O O O Hf O O O Hf Hf Hf O O O Hf O O O O Hf Hf Hf Hf O Hf Hf O O O O O Hf Hf O O O Hf Hf Hf O O O O O O O Hf O O O O O O O Hf O O Hf Hf Hf O O Hf O O O O Hf O O O O O O Hf O Po O O O Po O O O Po Po Po O Po O O O O O O O O O Po Po O O O O Po Po O O O Po Po", "tags": "100111011111110000011000110101110111101010111000010100011101000001110001222211122121211111112122112221212221222211121112211212122111221122112212111111111111111111111111111111111111", "positions_angstrom": [[4.904, 9.713, 12.306], [4.524, 10.298, 5.73], [1.972, 4.996, 6.276], [3.053, 10.433, 9.6], [1.941, 4.585, 10.626], [4.105, 2.792, 12.146], [3.104, 3.962, 6.846], [8.628, 10.105, 13.568], [5.987, 9.441, 11.086], [1.129, 8.694, 9.862], [8.212, 9.452, 14.976], [9.312, 7.418, 12.181], [4.278, 3.452, 10.68], [7.36, 2.372, 9.558], [4.598, 0.019, 7.368], [3.506, 0.895, 5.067], [0.924, 6.164, 6.741], [7.426, 4.479, 6.123], [9.435, 8.549, 8.44], [9.217, 6.553, 21.569], [9.29, 8.714, 17.81], [1.912, 10.171, 6.672], [0.801, 6.593, 8.31], [9.848, 1.529, 6.074], [9.734, 7.12, 10.618], [6.866, 2.32, 13.719], [3.828, 8.836, 5.506], [6.808, 0.326, 11.088], [4.62, 3.964, 6.179], [0.136, 3.716, 15.232], [4.227, 6.045, 10.335], [0.017, 7.68, 9.292], [3.237, 8.404, 8.025], [7.566, 0.874, 13.47], [7.73, 3.622, 13.173], [8.689, 8.913, 12.449], [1.814, 9.965, 10.542], [7.57, 10.186, 7.323], [3.372, 1.37, 11.981], [2.565, 8.672, 6.55], [0.123, 7.252, 13.119], [9.697, 3.078, 6.481], [7.99, 1.227, 10.475], [5.82, 5.293, 12.758], [7.364, 4.959, 12.304], [2.15, 1.126, 5.95], [9.974, 0.565, 7.388], [9.91, 5.659, 6.357], [6.497, 2.114, 6.71], [3.441, 4.677, 9.943], [7.138, 0.727, 6.14], [3.517, 10.443, 12.711], [8.919, 4.444, 6.829], [8.658, 4.427, 8.448], [4.135, 9.626, 8.653], [7.36, 3.968, 9.308], [5.369, 9.28, 9.587], [10.476, 1.387, 12.084], [6.092, 4.233, 8.325], [2.382, 9.483, 12.019], [2.488, 2.455, 6.846], [8.942, 10.105, 8.206], [6.124, 3.7, 6.782], [1.508, 7.546, 6.067], [8.492, 1.073, 5.295], [7.357, 4.723, 10.712], [8.841, 0.151, 9.673], [9.061, 1.915, 11.462], [3.309, 4.565, 8.312], [6.03, 0.002, 5.194], [0.724, 1.404, 5.217], [3.223, 3.731, 13.178], [3.624, 2.724, 24.115], [5.374, 3.84, 24.396], [0.127, 5.25, 23.914], [5.367, 5.211, 25.865], [10.242, 3.882, 20.004], [8.866, 2.569, 19.503], [5.533, 2.932, 20.299], [7.127, 1.257, 25.506], [7.125, 0.0, 23.924], [1.666, 1.23, 21.542], [1.873, 10.461, 25.878], [5.308, 8.501, 20.363], [7.122, 7.974, 24.107], [6.748, 2.507, 15.327], [6.91, 9.689, 20.04], [9.319, 3.308, 17.489], [3.467, 5.052, 21.625], [2.144, 8.007, 20.857], [0.281, 5.088, 21.539], [7.666, 9.378, 16.847], [3.612, 5.251, 23.915], [5.87, 1.756, 17.176], [8.878, 3.839, 24.399], [8.871, 5.214, 25.866], [2.08, 9.278, 22.35], [4.099, 6.084, 16.916], [8.88, 10.461, 25.876], [5.375, 10.462, 25.879], [5.372, 9.092, 24.406], [3.489, 0.493, 21.859], [3.621, 10.5, 23.922], [1.407, 5.876, 15.148], [0.127, 2.724, 24.117], [3.618, 6.502, 25.5], [1.875, 3.841, 24.403], [10.359, 0.436, 21.478], [0.126, 0.002, 23.918], [0.12, 7.976, 24.11], [5.378, 2.404, 25.926], [1.867, 7.654, 25.93], [6.829, 2.09, 18.937], [5.356, 4.162, 22.216], [5.49, 1.306, 21.599], [3.626, 1.255, 25.506], [2.052, 3.545, 17.204], [0.427, 9.287, 20.38], [5.746, 10.285, 17.022], [1.877, 2.404, 25.933], [5.372, 7.652, 25.928], [6.69, 6.962, 19.849], [3.579, 9.682, 20.322], [7.119, 6.504, 25.495], [2.24, 8.031, 16.704], [7.117, 5.25, 23.91], [7.134, 0.1, 21.793], [8.872, 9.092, 24.402], [0.126, 1.253, 25.506], [1.789, 6.446, 21.978], [10.065, 0.382, 13.336], [5.609, 5.972, 18.454], [7.128, 2.725, 24.112], [8.868, 7.654, 25.927], [10.229, 1.13, 19.554], [1.799, 3.99, 22.366], [1.87, 9.092, 24.403], [3.62, 7.975, 24.116], [8.882, 9.466, 22.159], [8.898, 4.205, 22.326], [1.871, 5.212, 25.877], [8.876, 2.405, 25.933], [4.015, 7.031, 21.094], [0.12, 6.506, 25.5], [4.314, 2.443, 15.922], [1.416, 4.661, 12.636], [4.857, 6.925, 14.626], [0.757, 0.632, 10.873], [8.369, 6.167, 12.646], [9.315, 8.037, 20.002], [4.451, 7.817, 18.57], [6.495, 7.679, 16.978], [2.209, 4.7, 19.928], [9.231, 2.105, 15.836], [1.652, 7.799, 14.464], [7.352, 5.465, 21.713], [0.288, 9.041, 15.433], [0.924, 9.622, 17.305], [3.296, 0.031, 14.3], [5.477, 2.433, 12.913], [8.025, 0.905, 17.082], [4.775, 4.812, 19.787], [2.731, 0.3, 16.937], [2.67, 6.33, 12.806], [6.504, 7.958, 11.419], [7.362, 4.079, 20.17], [0.515, 6.888, 19.752], [4.481, 8.304, 16.547], [2.271, 2.742, 19.405], [6.212, 4.63, 17.012], [4.34, 2.316, 18.643], [5.477, 9.246, 22.277], [8.544, 1.518, 21.374], [2.486, 1.714, 15.506], [4.664, 6.924, 12.188], [0.847, 2.555, 12.706], [3.577, 2.686, 21.035], [0.375, 1.062, 16.458], [4.932, 4.964, 15.408], [0.555, 4.85, 16.828]]}, "structure_after_r2SCAN": {"cell_angstrom": [10.5, 10.5, 31.0], "elements": "O Si O O O Si Si Si Si O O Si O O O O Si O O O O O O Si O Si O O O O O Si O O O O Si O O Si O O Si O Si Si O O O Si Si Si Si O Si Si O Si O O O Si Si O O O O O O O O O O Hf O O O Hf Hf Hf O O O Hf O O O O Hf Hf Hf Hf O Hf Hf O O O O O Hf Hf O O O Hf Hf Hf O O O O O O O Hf O O O O O O O Hf O O Hf Hf Hf O O Hf O O O O Hf O O O O O O Hf O Po O O O Po O O O Po Po Po O Po O O O O O O O O O Po Po O O O O Po Po O O O Po Po", "tags": "100111011111110000011000110101110111101010111000010100011101000001110001222211122121211111112122112221212221222211121112211212122111221122112212111111111111111111111111111111111111", "positions_angstrom": [[4.966, 9.641, 12.257], [4.524, 10.298, 5.73], [1.972, 4.996, 6.276], [3.086, 10.459, 9.593], [2.035, 4.624, 10.643], [4.243, 2.807, 12.146], [3.104, 3.962, 6.846], [8.768, 10.136, 13.53], [6.067, 9.44, 11.035], [1.145, 8.741, 9.839], [8.392, 9.434, 14.91], [9.473, 7.444, 12.185], [4.359, 3.453, 10.67], [7.357, 2.414, 9.602], [4.598, 0.019, 7.368], [3.506, 0.895, 5.067], [0.924, 6.164, 6.741], [7.426, 4.479, 6.123], [9.435, 8.549, 8.44], [9.878, 6.924, 21.467], [9.653, 8.894, 17.726], [1.912, 10.171, 6.672], [0.801, 6.593, 8.31], [9.848, 1.529, 6.074], [9.843, 7.105, 10.622], [7.056, 2.391, 13.666], [3.828, 8.836, 5.506], [6.82, 0.36, 11.076], [4.62, 3.964, 6.179], [0.511, 3.956, 15.097], [4.354, 6.024, 10.296], [0.047, 7.7, 9.278], [3.237, 8.404, 8.025], [7.687, 0.899, 13.458], [7.927, 3.642, 13.034], [8.863, 8.951, 12.404], [1.848, 9.995, 10.527], [7.57, 10.186, 7.323], [3.521, 1.374, 12.01], [2.565, 8.672, 6.55], [0.307, 7.285, 13.102], [9.697, 3.078, 6.481], [8.016, 1.251, 10.469], [5.983, 5.341, 12.801], [7.501, 5.013, 12.27], [2.15, 1.126, 5.95], [9.974, 0.565, 7.388], [9.91, 5.659, 6.357], [6.497, 2.114, 6.71], [3.519, 4.684, 9.928], [7.138, 0.727, 6.14], [3.621, 10.427, 12.696], [8.919, 4.444, 6.829], [8.658, 4.427, 8.448], [4.135, 9.626, 8.653], [7.362, 4.001, 9.308], [5.374, 9.254, 9.572], [10.55, 1.456, 12.039], [6.092, 4.233, 8.325], [2.434, 9.524, 12.0], [2.488, 2.455, 6.846], [8.942, 10.105, 8.206], [6.124, 3.7, 6.782], [1.508, 7.546, 6.067], [8.492, 1.073, 5.295], [7.38, 4.824, 10.675], [8.844, 0.161, 9.666], [9.117, 1.924, 11.423], [3.309, 4.565, 8.312], [6.03, 0.002, 5.194], [0.724, 1.404, 5.217], [3.345, 3.735, 13.169], [4.346, 3.098, 23.866], [6.097, 4.215, 24.147], [0.85, 5.625, 23.665], [6.09, 5.586, 25.616], [10.926, 4.284, 19.662], [9.502, 2.921, 19.374], [6.208, 3.288, 20.076], [7.849, 1.632, 25.256], [7.847, 0.375, 23.675], [2.367, 1.657, 21.212], [2.596, 10.836, 25.628], [5.982, 8.88, 20.155], [7.844, 8.349, 23.858], [7.132, 2.69, 15.253], [7.62, 10.029, 19.788], [9.734, 3.478, 17.302], [4.174, 5.47, 21.436], [2.834, 8.387, 20.612], [0.991, 5.508, 21.262], [8.002, 9.529, 16.823], [4.335, 5.626, 23.665], [6.34, 1.943, 17.085], [9.6, 4.214, 24.15], [9.593, 5.588, 25.617], [2.716, 9.72, 22.07], [4.321, 6.422, 16.926], [9.602, 10.836, 25.627], [6.097, 10.836, 25.63], [6.094, 9.466, 24.157], [4.216, 0.916, 21.647], [4.344, 10.874, 23.673], [1.812, 6.105, 15.213], [0.849, 3.099, 23.868], [4.34, 6.877, 25.251], [2.597, 4.216, 24.154], [11.111, 0.742, 21.243], [0.848, 0.376, 23.669], [0.843, 8.35, 23.86], [6.1, 2.779, 25.676], [2.589, 8.029, 25.68], [7.488, 2.358, 18.75], [6.103, 4.533, 21.986], [6.227, 1.669, 21.386], [4.348, 1.629, 25.256], [2.516, 3.726, 16.969], [1.117, 9.646, 20.056], [6.087, 10.476, 17.042], [2.6, 2.778, 25.684], [6.095, 8.026, 25.678], [7.282, 7.328, 19.538], [4.313, 10.134, 20.13], [7.842, 6.879, 25.246], [2.564, 8.394, 16.598], [7.84, 5.625, 23.661], [7.836, 0.457, 21.563], [9.595, 9.467, 24.153], [0.849, 1.628, 25.257], [2.497, 6.864, 21.78], [10.183, 0.451, 13.303], [6.065, 6.37, 18.218], [7.851, 3.1, 23.863], [9.59, 8.029, 25.677], [10.92, 1.506, 19.33], [2.481, 4.375, 22.106], [2.593, 9.467, 24.154], [4.342, 8.35, 23.866], [9.614, 9.771, 21.87], [9.601, 4.526, 22.041], [2.594, 5.587, 25.627], [9.598, 2.779, 25.683], [4.728, 7.425, 20.944], [0.843, 6.881, 25.25], [4.746, 2.467, 15.806], [1.578, 4.718, 12.637], [4.999, 7.161, 14.516], [0.833, 0.693, 10.842], [8.526, 6.194, 12.646], [9.922, 8.377, 19.958], [4.816, 8.181, 18.502], [6.764, 7.907, 16.802], [2.87, 5.086, 19.766], [9.572, 2.326, 15.61], [1.852, 7.954, 14.395], [8.022, 5.761, 21.509], [0.487, 9.117, 15.351], [1.171, 9.89, 17.177], [3.446, -0.026, 14.291], [5.63, 2.487, 12.915], [8.436, 1.027, 16.804], [5.412, 5.156, 19.61], [3.052, 0.58, 16.979], [2.896, 6.348, 12.773], [6.66, 7.995, 11.354], [8.024, 4.409, 19.947], [1.146, 7.219, 19.626], [4.737, 8.672, 16.497], [2.883, 3.092, 19.381], [6.531, 5.044, 16.681], [4.964, 2.668, 18.487], [6.221, 9.6, 22.033], [9.288, 1.832, 21.202], [2.908, 1.881, 15.49], [4.838, 6.927, 12.133], [0.865, 2.666, 12.644], [4.282, 3.019, 20.879], [0.687, 1.229, 16.162], [4.979, 5.273, 15.393], [0.935, 4.965, 16.778]]}, "run_times": ["melt and quench of 2 cells with the learned potential PET-MAD, 64 runs (180 atoms): 2,282 to 5,614 s each on 4 vCPUs (AMD EPYC, Intel Xeon).", "r²SCAN relaxation, 125 runs (180 atoms): 620 to 2,383 s each on 16 vCPUs (AMD EPYC, Intel Xeon).", "HSE06 single point, 4 runs (180 atoms): 995 to 1,113 s each on 16 vCPUs (AMD EPYC)."]}